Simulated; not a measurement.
{"formula": "Y3Mg3Rh2Pt", "space_group": "P-62m", "property": "optical response and colour of a metal", "method": {"name": "r²SCAN", "program": "dft", "known_error": "In our tests on 21 metals, its reflectance near 633 nm missed the measured one by 4 percentage points in the median, but by 19 to 28 in copper, TiN and AuAl₂, and in an earlier test by 38 in VN."}, "notes": ["The spectrum is that of independent particles, without local fields or spin–orbit coupling. The free electrons' damping isn't calculated, but taken as 0.1 eV. The transitions between bands are smeared by 0.1 eV, and their lifetimes, which would smooth peaks and dips, are left out.", "A reflectance is a flat surface's at normal incidence, and the colour is that of its mirror reflection in daylight. They and ε are means over polarisations. The film is free-standing and has that mean ε, and the sunlight is AM1.5G. The sphere is far smaller than the wavelength, and a value for a range is a mean over photon energy. The dip is the lowest clear local minimum from 390 to 750 nm, and its place is only rough.", "The lowest plasmon is taken as the first energy at which ε₁ rises through zero with an ε₂ under 2, or under 5 if that zero is sharp. The strongest peak of energy loss can lie far higher. Over 8 eV ε₁ often grazes zero, so the plasmon can be many eV wide, and another zero could have counted. Its energy hasn't been tested against measurement."], "values": {"unscreened_plasma_energy_of_free_electrons_eV": 3.28, "least_unscreened_plasma_energy_over_polarisations_eV": 2.95, "polarisation_of_plasmon_and_onset": "along c", "lowest_plasmon_eV": 11.83, "interband_onset_eV": null, "reflectance_percent": {"450 nm": 56, "550 nm": 56, "633 nm": 60, "650 nm": 61}, "permittivity_at_633_nm": {"ε1": -5.5, "ε2": 18}, "dip_in_reflectance": {"wavelength_nm": 570, "reflectance_percent": 55}, "interband_ε2": {"0.5 eV": 62, "0.75 eV": 49, "1 eV": 42, "1.25 eV": 42, "1.5 eV": 24, "2 eV": 17, "3 eV": 11, "5 eV": 5.5}, "plasmonic_quality_−ε1/ε2_at_633_nm": 0.31, "colour_CIELAB": {"L*": 80, "a*": 1, "b*": 0, "C*": 1}, "sunlight_absorbed_by_an_opaque_piece_percent": 38, "daylight_through_a_10_nm_film_percent": 25, "width_of_hyperbolic_range_eV": 0.0, "absorption_of_a_small_sphere_in_water_um2_per_um3": {"400 to 700 nm": 18, "700 to 1350 nm": 4.7}, "mean_interband_ε2_from_800_to_2500_nm": 43}, "structure": {"cell": {"a": 7.31, "c": 4.04}, "sites": [["Y", "3f", 0.4125, 0, 0], ["Mg", "3g", 0.7546, 0, 0.5], ["Rh", "2d", "1/3", "2/3", 0.5], ["Pt", "1a", 0, 0, 0]], "relaxed_in": "r²SCAN", "starting_structure": "a calculated one from the Open Quantum Materials Database"}, "ground_state": {"method": "r²SCAN", "program": "dft", "energy_above_hull_meV_per_atom": 8, "magnetic_order": "none"}, "notes_on_the_results": {"notes": ["The free electrons' plasma energy is 3.28 eV (3.0 across c and 3.8 along c). The plasmon is given for light polarised along c, where the crystal conducts best. That polarisation's ε₁ first rises through zero at 1.42 eV, but with an ε₂ of 19 that is too damped to count as a plasmon. The lowest zero that is sharp, or has little loss, is the plasmon at 11.83 eV.", "For light polarised along c, the ε₂ of the transitions between bands is already over 1 at 0.3 eV, the lowest energy that is looked at, so no onset is given. A clear window, in which it stays under 1 just above the plasmon, is looked for only where the plasmon lies under 5 eV.", "At 633 nm, depending on the polarisation, it reflects 61% across c and 56% along c, a contrast of 5 points.", "The absorption of a small sphere of it in water has no strong, clear peak between 0.5 and 5 eV, but rises to 94 μm² per μm³ by 5 eV. The sphere's plasmon needs ε₁ near −3.5 and a small ε₂.", "From 0.49 eV to 1.11 eV, ε₁ is negative for one polarisation and positive for another, and that is the widest of several such stretches. But to count as hyperbolic it has to be larger in size than ε₂ in both, and no such range is 0.05 eV wide. Within that stretch it comes nearest at 0.92 eV, where ε is 9.1 + 52i across c and −16 + 23i along c."]}, "run_times": {"this_property": ["r²SCAN single point with independent-particle optics (9 atoms, 396 k-points, 144 bands, k·p interpolation between the k-points): 91 s on 4 vCPUs (AMD EPYC)."]}}